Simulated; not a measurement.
{"formula": "V5W2Ir", "space_group": "I4/mmm", "property": "Bader charges", "method": {"name": "r²SCAN, with Bader's analysis of the density", "program": "our DFT code", "known_error": "In our tests on over 100 crystals, our DFT code's and VASP's mean charges of an element differed by 0.01 e in the median, and by about 0.3 e at most, in perchlorates, where our DFT code's match a calculation with all the electrons."}, "notes": ["Sites are numbered by element in the order of the structure's list, and are given only where an element's atoms differ by 0.05 e or more.", "A Bader charge is not an oxidation state: in a salt it's usually smaller, and in an alloy it also counts how the atoms share the space.", "Our own script averages the atoms' charges, and gives any maximum of the density on a bond between two like atoms of a non-metal or metalloid to those atoms.", "Electrons between the atoms, as in an electride, count as an atom's unless the density has a maximum there.", "The values leave out spin–orbit coupling."], "values": {"mean_charges_e": {"V": 0.72, "W": -0.77, "Ir": -2.06}, "charges_of_unlike_sites_e": {"V1": 0.53, "V2": 0.77}, "mean_basin_volumes_Å3": {"V": 10.5, "W": 18.6, "Ir": 21.4}}, "structure": {"cell": {"a": 6.051, "c": 6.062}, "sites": [["V", "2a", 0, 0, 0], ["V", "8f", 0.25, 0.25, 0.25], ["W", "4c", 0, 0.5, 0], ["Ir", "2b", 0, 0, 0.5]], "relaxed_in": "r²SCAN", "starting_structure": "a calculated one from the Alexandria database"}, "ground_state": {"method": "r²SCAN", "program": "our DFT code", "energy_above_hull_meV_per_atom": 31, "magnetic_order": "none"}, "run_times": {"this_property": ["Our DFT code, r²SCAN single point with Bader charges (8 atoms, 768 k-points): 24 s on 4 vCPUs (AMD EPYC)."]}}